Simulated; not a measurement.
{"fragment": "cyclo[CH(SiCl2)CHCHCHCH]", "formula": "SiC5H5Cl2", "face": "C49-TiSi₂(021)", "about": "Part of a network of reactions for the thermal atomic layer deposition of TiSi2 on itself. The slab was cut from the crystal at rev-vdW-DF2's lattice (a = 3.537, b = 13.585, c = 3.572 Å), and is 8.6 Å thick, with its lowest 56% of atoms held and Si outermost. In rev-vdW-DF2 it had the lowest surface energy, by only 0.1%, of 34 endings of 9 low-index faces that aren't polar, each in its smallest cell, at chemical potentials midway between those of the film's equilibria with its two neighbouring solids. In rev-vdW-DF2's tests of this slab with Cl, CO and an adatom, a finer k-mesh than the energies' moved an energy of adsorption by up to 0.010 eV (0.7%), a wider cell (where the site was the same) by 0.01 eV (0.8%), and more held layers by 0.04 eV (3.3%), where the percentages are of those energies' mean size. By rev-vdW-DF2's static energies this ending would take up more Si even at the film's Si-poor limit, so a lone fragment here binds to a face that would probably be partly covered. The solid TiSi2 of a cycle's reactions is the usual form, against which this one's static energy is -0.015 eV an atom in rev-vdW-DF2. The film is taken to be this form of the crystal, though it may grow in another, or be amorphous.", "method": "Plane-wave PAW DFT. rev-vdW-DF2 made the structures and vibrations, from starts that learned potentials proposed, and r²SCAN+rVV10, optB88-vdW and RPBE are single points on those structures. optB88-vdW is close kin to rev-vdW-DF2, so their agreement shows little, and RPBE has no dispersion, so it binds large fragments too weakly. A star marks what is adsorbed. Each fragment is alone in its cell on a clean face, where a film that grows is crowded and rough. Energies are electronic, with no zero-point energy unless they say so. The slab is Ti30Si60, with its lowest 50 atoms held, in a cell of 1.36 nm² by 25 Å, with a dipole correction. Its k-mesh is 2×2 shifted for structures and 3×3 for energies, which are extrapolated from a Gaussian smearing of 0.2 eV. Each energy had a search for lower electronic states. rev-vdW-DF2's also tested for a magnet, and the other methods have spin only where it found one. Free molecules and solids were relaxed in rev-vdW-DF2 too, in cells and meshes of their own, and each method has one cutoff for them and the slab. Atoms count as bonded within 1.22 times the sum of their covalent radii plus 0.1 Å, and hollows of different stacking aren't told apart. Wavenumbers are with the slab held still, so by the reduced mass the stretch of a bond to one of its atoms is too low, by up to about half where that atom is much the lighter.", "search": "The learned potential PET-MAD relaxed 112 starts, which were made by docking it at random sites. It then tried 96 changes to the lowest. Another learned potential relaxed 144 more starts. DFT relaxed 5 of the proposed structures.", "known_errors": ["Against 9 binding energies of H, O and small molecules on Ru, Rh and Ir, derived from measurements, the mean absolute error was 0.33 eV (29% of the mean size) in rev-vdW-DF2, 0.49 (43%) in r²SCAN+rVV10, 0.33 (29%) in optB88-vdW and 0.29 (25%) in RPBE. In rev-vdW-DF2, all of them were too strong. RPBE's error is mostly that of NH₃ and two alkanes, which it binds too weakly or not at all. In rev-vdW-DF2, 7 differences between them of over 0.2 eV (0.61 on average) were 25% off, and 100% had the right sign. So rev-vdW-DF2 missed our pass mark (0.2 eV and 25%, with differences under 50% off and 85% right in sign). Trends between faces are barely tested. No measured case had a halogen, a precursor or a large ligand, or was on Mo or a compound.", "A random 75 early fragments were searched again, about three times as hard and from another seed. In rev-vdW-DF2 that found a state over 0.1 eV lower (3% of a mean formation energy) in 6 of them, by at most 0.8 eV. The larger ones among them had had about 50 to 65 starts on PET-MAD, where later ones have 112."], "first_starts_that_became_something_else_on_PET-MAD": {"cyclo[CH(SiCl)CHCHCHCH]* + Cl*": 19, "(Cp)* + SiCl2*": 2, "[Cl][Si]1([Cl])[CH]2[CH][CH][CH][CH]21*": 1, "[Cl][Si]1[CH]2[CH][CH][CH][CH]21* + Cl*": 1}, "formation_energy_eV": {"reaction": "2 HCl(g) + SiH4(g) + 5 CH4(g) → cyclo[CH(SiCl2)CHCHCHCH]* + 10.5 H2(g)", "rev-vdW-DF2": 2.9, "r²SCAN+rVV10": 3.56, "optB88-vdW": 2.88, "RPBE": 5.29, "range": "2.41 eV, 66% of their mean size (0.68 eV without RPBE)", "signs": "agree"}, "in_rev-vdW-DF2": {"bonded": "Si to 1 Si and 1 Ti; C to 1 Si (×2)", "bonds_to_the_slab_Å": {"Si2–Ti(s)": [2.68], "Si2–Si(s)": [2.74], "C6–Si(s)": [2.01], "C12–Si(s)": [2.01]}, "own_bonds_Å": {"Cl1–Si2": 2.12, "Si2–Cl3": 2.12, "Si2–C4": 1.92, "C4–C6": 1.54, "C6–C8": 1.49, "C8–C10": 1.36, "C4–C12": 1.54, "C10–C12": 1.49}, "bader_charge_e": -1.28, "bader_charges_e": {"Cl1": -0.75, "Si2": 1.71, "Cl3": -0.75, "C4": -0.59, "C6": -0.5, "C8": -0.05, "C10": -0.05, "C12": -0.5}, "work_function_eV": {"clean": 4.95, "with_it": 4.91}, "d_band_centre_of_the_bonded_atoms_when_clean_eV": 1.01, "largest_move_of_a_slab_atom_Å": 0.18, "poses_and_their_eV_above_it_on_the_structures_mesh": [["Si to 1 Si and 1 Ti; C to 1 Si (×2)", 0.0], ["Si to 1 Si; C to 1 Si (×2)", 0.21], ["Si to 1 Ti; Cl to 1 Ti; C to 1 Si (×2)", 0.28], ["Si to 1 Si; C to 1 Si", 0.43]], "structure_Å": "Cl1 0.00 0.00 2.47; Si2 1.85 -0.39 1.50; Cl3 2.50 -2.17 2.47; C4 2.97 0.90 2.38; H5 2.80 0.71 3.46; C6 4.47 0.78 2.07; H7 4.99 -0.01 2.64; C8 4.97 2.16 2.26; H9 6.02 2.42 2.38; C10 3.94 3.05 2.26; H11 4.05 4.13 2.38; C12 2.64 2.37 2.07; H13 1.79 2.77 2.64; Ti(s) 2.24 0.06 -1.11; Si(s) 0.57 -1.87 -0.42; Si(s) 4.57 0.21 0.14; Si(s) 2.06 2.39 0.14"}, "run_times": ["a search for a fragment's poses with the learned potential PET-MAD (103 atoms): 932 s on 16 vCPUs (AMD EPYC).", "relaxations with a learned potential, and not DFT (103 atoms): 29 s on one shared H100.", "rev-vdW-DF2 relaxation of a slab, 6 runs (90 to 103 atoms): 52 to 155 s each on 16 vCPUs (AMD EPYC, Intel Xeon).", "rev-vdW-DF2 single point on a slab, with a search for lower electronic states, 3 runs (90 to 103 atoms): 31 to 314 s each on 16 vCPUs (AMD EPYC, Intel Xeon).", "r²SCAN+rVV10 single point on a slab, with a search for lower electronic states, 2 runs (90 to 103 atoms): 119 to 161 s each on 16 vCPUs (AMD EPYC).", "optB88-vdW single point on a slab, with a search for lower electronic states, 2 runs (90 to 103 atoms): 33 to 50 s each on 16 vCPUs (AMD EPYC).", "RPBE single point on a slab, with a search for lower electronic states, 2 runs (90 to 103 atoms): 44 to 69 s each on 16 vCPUs (AMD EPYC).", "rev-vdW-DF2 force constants of an adsorbate by finite differences in the DFT code, 3 runs (103 atoms): 913 to 1,508 s each on 16 vCPUs (Intel Xeon)."]}